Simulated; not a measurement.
{"material": "amorphous SiO₂/largely crystalline HfO₂ with an oxide layer of 75% Y and 25% Eu", "family": "dipole layers between amorphous silica and largely crystalline hafnia", "design": {"dopant": "Y", "codopant": "Eu", "share": 25}, "added_cations_1e14_per_cm2": {"Eu": 1.81, "Y": 5.44}, "method": "Learned potentials made this structure. NEP89 quenched the two films, and PET-MAD relaxed them, and then, with every mass set to 25 u, melted the middle of the stack at 5000 K, held it at 3200 K for 4.5 ps, cooled it to 1400 K in 9 ps and then to 100 K, and relaxed it. r²SCAN in VASP at 420 eV (PAW, Γ point, dipole correction) then relaxed it for up to 12 steps, towards 0.12 eV/Å. Atoms tagged 0 stayed where the potentials put them, and those tagged 2 moved as one body. A threshold shift is the vacuum step of a blank, which is the same stack with a layer of HfO₂, less this stack's. The learned potential is poor for open 4f shells, so it melted Y in place of Eu, and only the DFT relaxation tells the two apart. There Eu is trivalent, with its 4f electrons held in the core, so their levels are left out of the gap. Our DFT code has no PAW file of Eu, Gd or Yb with 4f in the core, so VASP calculated these cells. The undoped ones are our DFT code's.", "check_against_measurements": "This method missed its check: for six elements, differences between mean shifts were 0.32 V off, where 0.25 was allowed and predicting no change gives 0.44. That supports a large change's direction, and not its size. The other quantities are unchecked. No measured shift was compared for Eu. Measured with Y alone, in other stacks: −0.14 V for 0.1 nm of its oxide, and −0.22 V for 0.7 nm (Zheng et al., IEEE Transactions on Electron Devices, 2022).", "limits": "There is no silicon channel, gate metal or fixed charge, and the layer was put at the interface by hand. The potentials have no explicit long-range electrostatics. PET-MAD's energies favour large dipoles more than r²SCAN's do, so it probably exaggerates differences between layers. The slab's free faces can set its gap. The melt's height is fixed by an assumed volume for each oxide, which the added thickness mostly repeats.", "note": "This is one small glass. Its step scatters from glass to glass by 0.6 to 1.2 V, depending on the layer, so only the mean of many is a prediction. A state's shares are of its weight inside VASP's PAW spheres, and another division would give other shares.", "zero_of_the_shifts": "The blank only adds HfO₂ to HfO₂, which should shift nothing, yet its vacuum step lies 0.26 ± 0.05 V from that of the stack with no layer, for an unknown cause. So the zero of these shifts is unsure by about that much, and those from the blank were mostly more negative than the measured ones.", "threshold_shift_of_all_cells_V": {"mean": -0.601, "standard_error": 0.073, "cells": 128, "mean_from_the_stack_with_no_layer": -0.336}, "r2SCAN": {"vacuum_step_hafnia_less_silica_eV": 0.163, "slab_gap_eV": 3.952, "highest_filled_state_shares": {"O": 0.93, "Si": 0.0, "Hf": 0.06, "Y": 0.01, "Eu": 0.0}, "lowest_empty_state_shares": {"O": 0.49, "Si": 0.25, "Hf": 0.08, "Y": 0.11, "Eu": 0.08}, "threshold_shift_V": -1.789, "largest_force_left_eV_per_angstrom": 0.092, "dopants": {"Eu": {"effective_coordination_number": 4.82, "oxygen_bond_angstrom": 2.288, "share_of_its_oxygens_on_Si": 0.36, "share_of_its_oxygens_on_Hf": 0.64}, "Y": {"effective_coordination_number": 5.29, "oxygen_bond_angstrom": 2.284, "share_of_its_oxygens_on_Si": 0.32, "share_of_its_oxygens_on_Hf": 0.75}}, "Si_O_Si_bridges": 42, "oxygens_on_one_Si": 12, "O_O_bonds": 0}, "structure_from_the_learned_potentials": {"cell_angstrom": [10.5, 10.5, 29.0], "elements": "O Si O O O O O O O O O O O Si Si Si O O Si Si O O O O Si Si O Si Si O Si O Si O O O O Si O Si Si O O O Si O O O O O Si O O O O O O O Si O Si O Si O O Si Si Si Si O O O O Hf O O O Hf O O O Hf O O Hf O O Hf Hf O O Hf O O O O Hf O O O O Hf Hf O Hf O Hf Hf O Hf O O O Hf O O Hf O O Hf O O O Hf Hf O Hf O O O O Hf Hf O O Hf O O O O O Hf O O Y Y O O Y O O O O O O O O O Y O Eu Y Eu Y", "tags": "10011000111011110011001000001110011011000111110101101001111000011100110012112122211122112221111112212122222121121222112122112111221221122111222111111111111111111111", "positions_angstrom": [[7.43, 9.476, 11.785], [8.002, 7.991, 5.959], [7.133, 3.147, 7.33], [7.866, 6.586, 9.437], [2.858, 5.439, 10.834], [8.863, 3.274, 5.422], [6.727, 7.056, 5.572], [1.797, 2.548, 8.409], [9.193, 7.786, 12.44], [0.664, 6.818, 14.008], [3.191, 7.873, 9.616], [3.029, 1.208, 6.495], [8.652, 2.479, 11.534], [5.971, 8.833, 11.741], [1.319, 4.914, 11.208], [6.003, 3.247, 13.834], [7.755, 9.486, 5.298], [6.931, 1.698, 5.073], [7.958, 1.73, 15.712], [3.353, 9.695, 12.266], [6.109, 5.636, 7.705], [7.339, 0.576, 7.434], [0.564, 3.937, 10.126], [2.779, 5.827, 8.311], [5.842, 5.8, 6.118], [6.678, 1.872, 8.2], [9.803, 2.257, 7.878], [6.895, 0.259, 5.875], [4.007, 9.252, 9.581], [9.234, 5.292, 13.032], [10.241, 6.538, 12.71], [10.271, 7.116, 8.09], [10.006, 3.238, 6.56], [3.044, 8.157, 12.483], [9.509, 1.607, 15.244], [5.298, 10.439, 5.877], [6.987, 4.323, 10.193], [7.181, 2.884, 10.976], [10.113, 4.796, 7.005], [2.876, 5.554, 6.711], [8.895, 7.682, 8.749], [6.932, 1.819, 9.779], [0.312, 2.026, 12.891], [5.482, 8.964, 10.206], [8.96, 9.088, 11.485], [1.57, 4.509, 12.751], [8.03, 8.326, 7.544], [6.569, 6.682, 15.492], [1.516, 6.285, 6.126], [5.848, 7.388, 12.418], [9.947, 1.48, 11.678], [4.183, 9.732, 8.043], [9.767, 10.376, 12.03], [0.881, 2.665, 5.91], [4.234, 6.1, 5.987], [9.252, 8.734, 9.936], [5.042, 9.888, 12.646], [3.253, 10.191, 10.699], [3.537, 6.311, 9.63], [3.01, 3.944, 6.518], [10.464, 6.344, 6.666], [6.355, 4.455, 5.303], [4.367, 0.51, 7.081], [0.463, 6.312, 11.273], [0.126, 1.398, 10.205], [6.555, 5.631, 9.28], [2.219, 2.569, 6.829], [7.271, 3.165, 5.717], [0.386, 2.585, 9.164], [5.121, 6.092, 9.91], [9.401, 7.14, 5.66], [5.075, 1.674, 7.983], [7.108, 2.383, 20.162], [9.086, 10.136, 23.499], [5.276, 9.354, 19.185], [3.668, 6.637, 15.236], [5.585, 8.672, 22.105], [8.929, 8.833, 19.362], [2.086, 0.895, 21.919], [2.086, 3.421, 22.107], [7.336, 0.93, 23.875], [8.07, 5.763, 17.026], [6.941, 0.418, 15.338], [8.332, 4.533, 18.645], [7.335, 7.554, 22.395], [3.834, 6.18, 23.866], [3.967, 7.179, 17.949], [3.201, 2.447, 16.497], [2.086, 10.138, 23.5], [3.837, 8.988, 23.926], [9.084, 0.89, 21.916], [5.715, 0.667, 19.782], [5.24, 1.914, 18.175], [1.005, 9.209, 15.535], [4.854, 2.36, 14.623], [7.466, 7.572, 20.257], [4.892, 0.27, 14.629], [3.836, 0.93, 23.87], [2.086, 8.671, 22.108], [5.129, 9.1, 15.654], [5.586, 6.147, 21.914], [1.814, 0.752, 19.718], [3.835, 2.305, 22.4], [9.085, 3.416, 22.11], [5.586, 4.889, 23.496], [7.332, 3.74, 23.925], [3.834, 7.556, 22.397], [0.04, 7.466, 15.865], [7.334, 8.988, 23.922], [5.534, 7.399, 19.525], [8.654, 7.997, 15.25], [0.337, 3.737, 23.925], [6.545, 7.202, 17.733], [5.586, 10.139, 23.499], [9.087, 8.667, 22.107], [0.333, 6.178, 23.875], [7.087, 8.715, 16.278], [5.225, 4.945, 19.175], [9.089, 6.14, 21.914], [2.033, 7.401, 19.255], [2.08, 6.144, 21.916], [3.836, 3.739, 23.925], [0.443, 2.273, 20.246], [4.866, 5.93, 16.663], [0.335, 7.55, 22.4], [10.408, 10.306, 19.415], [6.463, 3.487, 18.496], [3.724, 1.889, 20.318], [0.336, 8.987, 23.927], [7.335, 6.181, 23.867], [3.707, 7.362, 20.374], [2.085, 4.888, 23.498], [7.334, 2.303, 22.401], [9.604, 5.36, 15.824], [2.399, 9.495, 18.815], [0.336, 2.302, 22.399], [5.585, 3.422, 22.105], [3.363, 0.481, 15.928], [7.627, 10.375, 19.868], [0.204, 7.623, 20.216], [5.588, 0.896, 21.918], [9.086, 4.887, 23.499], [0.333, 0.928, 23.871], [1.437, 7.342, 17.298], [0.983, 0.669, 14.606], [3.014, 8.817, 16.655], [1.522, 5.38, 19.288], [2.888, 0.217, 13.403], [3.585, 6.208, 13.208], [5.615, 4.812, 13.667], [9.312, 7.025, 18.061], [2.23, 2.058, 18.167], [7.911, 2.121, 17.294], [7.405, 2.944, 14.644], [6.192, 2.721, 12.258], [1.648, 2.692, 15.333], [6.442, 4.513, 16.757], [8.317, 9.46, 17.575], [3.162, 3.955, 19.344], [3.659, 4.279, 17.084], [9.88, 5.561, 19.809], [10.456, 3.792, 14.318], [7.348, 6.357, 13.599], [9.034, 1.512, 19.37]]}, "structure_after_r2SCAN": {"cell_angstrom": [10.5, 10.5, 29.0], "elements": "O Si O O O O O O O O O O O Si Si Si O O Si Si O O O O Si Si O Si Si O Si O Si O O O O Si O Si Si O O O Si O O O O O Si O O O O O O O Si O Si O Si O O Si Si Si Si O O O O Hf O O O Hf O O O Hf O O Hf O O Hf Hf O O Hf O O O O Hf O O O O Hf Hf O Hf O Hf Hf O Hf O O O Hf O O Hf O O Hf O O O Hf Hf O Hf O O O O Hf Hf O O Hf O O O O O Hf O O Y Y O O Y O O O O O O O O O Y O Eu Y Eu Y", "tags": "10011000111011110011001000001110011011000111110101101001111000011100110012112122211122112221111112212122222121121222112122112111221221122111222111111111111111111111", "positions_angstrom": [[7.356, 9.666, 11.717], [8.002, 7.991, 5.959], [7.133, 3.147, 7.33], [7.868, 6.588, 9.427], [2.803, 5.489, 10.814], [8.863, 3.274, 5.422], [6.727, 7.056, 5.572], [1.797, 2.548, 8.409], [9.054, 7.846, 12.335], [0.446, 6.901, 13.931], [3.148, 7.898, 9.587], [3.029, 1.208, 6.495], [8.51, 2.503, 11.568], [5.9, 8.996, 11.726], [1.248, 4.997, 11.156], [5.707, 3.407, 13.717], [7.755, 9.486, 5.298], [6.931, 1.698, 5.073], [7.659, 1.932, 15.562], [3.21, 9.796, 12.174], [6.109, 5.636, 7.705], [7.339, 0.576, 7.434], [0.535, 4.004, 10.061], [2.779, 5.827, 8.311], [5.842, 5.8, 6.118], [6.678, 1.872, 8.2], [9.803, 2.257, 7.878], [6.895, 0.259, 5.875], [3.938, 9.289, 9.567], [9.127, 5.322, 12.816], [10.105, 6.599, 12.577], [10.271, 7.116, 8.09], [10.006, 3.238, 6.56], [2.906, 8.262, 12.395], [9.231, 1.848, 15.133], [5.298, 10.439, 5.877], [6.943, 4.343, 10.158], [7.067, 2.92, 10.967], [10.113, 4.796, 7.005], [2.876, 5.554, 6.711], [8.895, 7.682, 8.749], [6.89, 1.836, 9.774], [0.197, 2.179, 12.847], [5.413, 9.069, 10.189], [8.868, 9.188, 11.442], [1.451, 4.648, 12.718], [8.03, 8.326, 7.544], [6.233, 6.934, 15.389], [1.516, 6.285, 6.126], [5.81, 7.557, 12.387], [9.838, 1.558, 11.673], [4.183, 9.732, 8.043], [9.71, 10.449, 12.011], [0.881, 2.665, 5.91], [4.234, 6.1, 5.987], [9.194, 8.797, 9.897], [4.895, 10.033, 12.574], [3.128, 10.265, 10.6], [3.516, 6.344, 9.63], [3.01, 3.944, 6.518], [10.464, 6.344, 6.666], [6.355, 4.455, 5.303], [4.367, 0.51, 7.081], [0.398, 6.405, 11.167], [0.051, 1.475, 10.217], [6.535, 5.662, 9.281], [2.219, 2.569, 6.829], [7.271, 3.165, 5.717], [0.376, 2.619, 9.158], [5.1, 6.14, 9.891], [9.401, 7.14, 5.66], [5.075, 1.674, 7.983], [6.605, 2.672, 19.956], [8.61, 10.48, 23.281], [4.809, 9.679, 18.972], [3.346, 6.89, 15.184], [5.11, 9.017, 21.888], [8.494, 9.124, 19.22], [1.61, 1.24, 21.701], [1.611, 3.765, 21.89], [6.861, 1.274, 23.657], [7.676, 6.018, 16.904], [6.654, 0.623, 15.164], [7.904, 4.733, 18.464], [6.859, 7.898, 22.178], [3.358, 6.524, 23.649], [3.56, 7.451, 17.823], [2.962, 2.636, 16.442], [1.61, 10.482, 23.283], [3.361, 9.332, 23.709], [8.608, 1.234, 21.698], [5.251, 0.972, 19.592], [4.771, 2.188, 17.902], [0.693, 9.368, 15.308], [4.562, 2.53, 14.507], [7.003, 7.919, 20.069], [4.569, 0.467, 14.513], [3.36, 1.274, 23.653], [1.61, 9.015, 21.89], [4.795, 9.34, 15.56], [5.111, 6.491, 21.696], [1.348, 1.055, 19.537], [3.36, 2.649, 22.182], [8.61, 3.76, 21.893], [5.11, 5.234, 23.278], [6.857, 4.084, 23.708], [3.359, 7.9, 22.18], [-0.312, 7.687, 15.693], [6.859, 9.332, 23.704], [5.084, 7.748, 19.354], [8.335, 8.256, 15.068], [-0.139, 4.081, 23.708], [6.142, 7.453, 17.599], [5.111, 10.483, 23.281], [8.612, 9.011, 21.89], [-0.143, 6.522, 23.658], [6.748, 8.939, 16.099], [4.819, 5.225, 18.9], [8.614, 6.484, 21.697], [1.582, 7.725, 19.106], [1.604, 6.488, 21.699], [3.361, 4.084, 23.707], [-0.015, 2.633, 20.035], [4.521, 6.175, 16.604], [-0.14, 7.895, 22.183], [9.959, 10.621, 19.266], [6.044, 3.741, 18.269], [3.296, 2.195, 20.115], [-0.139, 9.331, 23.709], [6.86, 6.525, 23.649], [3.264, 7.707, 20.188], [1.61, 5.232, 23.281], [6.859, 2.647, 22.183], [9.105, 5.622, 15.574], [1.925, 9.793, 18.652], [-0.14, 2.646, 22.182], [5.11, 3.766, 21.887], [2.988, 0.687, 15.769], [7.155, 10.673, 19.656], [-0.251, 7.922, 20.026], [5.113, 1.24, 21.701], [8.61, 5.232, 23.281], [-0.142, 1.272, 23.653], [1.022, 7.602, 17.153], [0.81, 0.876, 14.549], [2.666, 9.016, 16.5], [1.144, 5.691, 19.1], [2.701, 0.341, 13.271], [3.298, 6.305, 13.208], [5.292, 4.958, 13.537], [8.91, 7.236, 17.908], [1.828, 2.322, 18.009], [7.515, 2.337, 17.136], [7.116, 3.169, 14.524], [5.985, 2.827, 12.173], [1.411, 2.906, 15.256], [6.065, 4.749, 16.552], [7.947, 9.678, 17.414], [2.728, 4.257, 19.145], [3.291, 4.525, 16.896], [9.491, 5.724, 19.685], [10.221, 3.938, 14.278], [7.214, 6.383, 13.583], [8.576, 1.809, 19.215]]}, "run_times": ["melt and quench of 2 cells with the learned potential PET-MAD, 64 runs (164 atoms): 2,312 to 5,777 s each on 4 vCPUs (AMD EPYC, Intel Xeon).", "r²SCAN relaxation in VASP, 128 runs (164 atoms): 1,114 to 4,416 s each on 16 vCPUs (AMD EPYC, Intel Xeon).", "HSE06 single point in VASP, 4 runs (164 atoms): 1,417 to 2,151 s each on 16 vCPUs (AMD EPYC)."]}